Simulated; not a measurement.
{"formula": "MgCdS2", "space_group": "Pmn2_1", "property": "Bader charges", "method": {"name": "r²SCAN, with Bader's analysis of the density", "program": "our DFT code", "known_error": "In our tests on over 100 crystals, our DFT code's and VASP's mean charges of an element differed by 0.01 e in the median, and by about 0.3 e at most, in perchlorates, where our DFT code's match a calculation with all the electrons."}, "notes": ["Sites are numbered by element in the order of the structure's list, and are given only where an element's atoms differ by 0.05 e or more.", "A Bader charge is not an oxidation state: in a salt it's usually smaller, and in an alloy it also counts how the atoms share the space.", "Our own script averages the atoms' charges, and gives any maximum of the density on a bond between two like atoms of a non-metal or metalloid to those atoms.", "The remaining notes are on the crystal's structure and ground state.", "The gap in r²SCAN is typically 20 to 30% too narrow, by our tests."], "caution": "The crystal's structure or ground state is in some doubt; see the notes after the results.", "structure": {"cell": {"a": 3.721, "b": 7.253, "c": 6.53}, "sites": [["Mg", "2a", 0, 0.154, 0], ["Cd", "2a", 0, 0.618, 0.0509], ["S", "2a", 0, 0.6169, 0.6643], ["S", "2a", 0, 0.9059, 0.253]], "relaxed_in": "r²SCAN", "starting_structure": "a calculated one from the Alexandria database"}, "values": {"mean_charges_e": {"Mg": 1.69, "Cd": 0.9, "S": -1.3}, "charges_of_unlike_sites_e": {"S1": -1.19, "S2": -1.41}, "mean_basin_volumes_Å3": {"Mg": 6.2, "Cd": 19.9, "S": 31.0}}, "ground_state": {"method": "r²SCAN", "program": "our DFT code", "energy_above_hull_meV_per_atom": 89, "magnetic_order": "none"}, "notes_on_the_results": {"notes": ["The remaining notes are on the crystal's structure and ground state.", "Another structure of this formula, one built by analogy in space group P-4m2, lies 71 meV per atom below the crystal."]}, "run_times": {"this_property": ["Our DFT code, r²SCAN single point with Bader charges (8 atoms, 224 k-points): 21 s on 4 vCPUs (Intel Xeon)."]}}